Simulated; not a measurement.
{"formula": "CaLaFeCrO6", "space_group": "Pc", "property": "orbital make-up of the electronic states", "method": {"name": "r²SCAN+U (U = 2.5 eV on Fe and 1 eV on Cr), with Löwdin's projections of the states", "program": "our DFT code", "known_error": "In our tests on eleven compounds of Cr to Ni, VASP's U, which acts on other orbitals than our DFT code's, gave the d states 1 to 9 points more of the valence edge, in one made the lowest empty state another band's, and moved the d states' centre up by up to 0.4 eV and the anion's p down by up to 0.6 in the five where those were compared, while another choice of orbitals often changes a share by 10 to 60% of itself."}, "notes": ["Our DFT code projects the states on free atoms' orbitals, made orthogonal by Löwdin's method, and our own script averages over energy, so counts and shares are approximate.", "A shell's centre is the mean energy of the middle 80% of its filled states, over all its element's atoms, and its marks are the means around their 10% and 90% points. Its count includes its share of the bonds, so a formally empty shell has one too.", "What a shell has below the lowest energy that is counted, as in the 2s bands of N, O and F, is left out, so its count can be short.", "Energies are from the valence-band top, and states are counted down to −12 eV. A shell may have gaps between its marks, so its centre is a mean and needn't be a level. Weight in a distant band can pull a mark far out, and the centre too.", "The U lowers the filled states of the shell that it acts on and raises the empty ones, so these figures depend on its size.", "The shares of the highest filled and the lowest empty state are means over any states that are degenerate with them. Those within 0.3 eV can differ, since a flatter band nearby can outweigh that state.", "The rest of the states lies in shells that aren't named, such as most elements' outer s, or in no orbital, as between the atoms. Most metals' empty p shells aren't projected on, so their neighbours' counts and shares take in part of that weight.", "The empty d shell of Ca is projected on for the shares, and not for the counts.", "The d shells of Ca and La are wide enough to take in part of the neighbours' states, so their weight in the filled states can be too high.", "The f shell of La is empty in the free atom, so its count is mixed in from other states, and its weight in the filled states depends much on the projection.", "The remaining notes are on the crystal's structure and ground state.", "In our tests on oxides, the gap in r²SCAN with a U missed measured ones by 0.5 eV on average, and was about as often too wide as too narrow.", "r²SCAN+U can choose the wrong magnetic order, or give one to a crystal that really has none."], "caution": "The crystal's structure or ground state is in some doubt; see the notes after the results.", "structure": {"cell": {"a": 5.451, "b": 5.467, "c": 9.368, "beta": 125.39}, "sites": [["Ca", "2a", 0, 0.2116, 0], ["La", "2a", 0.4827, 0.276, 0.4988], ["Fe", "2a", 0.2385, 0.252, 0.7492], ["Cr", "2a", 0.739, 0.249, 0.2488], ["O", "2a", 0.0549, 0.0301, 0.2865], ["O", "2a", 0.4151, 0.4623, 0.2087], ["O", "2a", 0.4957, 0.0224, 0.7173], ["O", "2a", 0.575, 0.2616, 0.0086], ["O", "2a", 0.9188, 0.2358, 0.4933], ["O", "2a", 0.9873, 0.4737, 0.7909]], "relaxed_in": "r²SCAN+U (U = 2.5 eV on Fe and 1 eV on Cr)", "starting_structure": "a calculated one from the Materials Project"}, "values": {"filled_shells": {"La 5d": {"electrons_per_atom": 1.2, "centre_eV": -3.22, "lower_mark_eV": -5.1, "upper_mark_eV": -1.3}, "La 4f": {"electrons_per_atom": 0.2, "centre_eV": -2.18, "lower_mark_eV": -4.4, "upper_mark_eV": -0.8}, "Fe 3d": {"electrons_per_atom": 5.6, "centre_eV": -5.82, "lower_mark_eV": -7.0, "upper_mark_eV": -1.8}, "Cr 3d": {"electrons_per_atom": 3.9, "centre_eV": -3.03, "lower_mark_eV": -5.0, "upper_mark_eV": -0.2}, "O 2p": {"electrons_per_atom": 5.0, "centre_eV": -2.67, "lower_mark_eV": -5.0, "upper_mark_eV": -0.8}}, "shares_within_0.3_eV_of_the_valence_band_top_percent": {"O 2p": 51, "Cr 3d": 38, "Fe 3d": 4, "La 5d": 2, "Ca 3d": 1, "the rest": 4}, "shares_within_0.3_eV_of_the_conduction_band_bottom_percent": {"Cr 3d": 64, "O 2p": 28, "La 5d": 2, "Fe 3d": 1, "Ca 3d": 1, "the rest": 4}, "shares_of_the_highest_filled_state_percent": {"O 2p": 70, "Cr 3d": 14, "Fe 3d": 11, "La 5d": 1, "Ca 3d": 1, "the rest": 3}, "shares_of_the_lowest_empty_state_percent": {"Cr 3d": 65, "O 2p": 26, "La 5d": 1, "Ca 3d": 1, "Fe 3d": 1, "the rest": 4}}, "ground_state": {"method": "r²SCAN+U", "program": "our DFT code", "energy_above_hull_meV_per_atom": 30, "magnetic_order": "antiferromagnetic"}, "notes_on_the_results": {"notes": ["The remaining notes are on the crystal's structure and ground state.", "The electrons with a U may settle in several states, and this is the lowest that a search found in this cell."]}, "run_times": {"this_property": ["Our DFT code, r²SCAN+U single point with density of states, 2 runs (40 atoms, 100 k-points, 8×8×8 k-mesh for the density of states, spin-polarised): 15 to 20 min each on 16 vCPUs (AMD EPYC).", "Of these, the runs added for the analysis of the shells (methods run: r²SCAN+U) used 4.0 vCPU-hours.", "Of these, the runs added for the analysis of the band edges (methods run: r²SCAN+U) used 5.4 vCPU-hours.", "A calculation may also rest on runs that weren't added for it."]}}